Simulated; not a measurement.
{"formula": "Ta3Br7", "space_group": "Cmce", "property": "spin–orbit splittings at the band edges", "method": {"name": "r²SCAN with spin–orbit coupling", "program": "dft", "known_error": "In our tests on 11 semiconductors with no atom heavier than tellurium, r²SCAN's split-off energies were typically 5% under the measured ones (in Carrier and Wei, arXiv:cond-mat/0403409), while its gaps are usually too narrow, and its spin splittings have had only one test against measurement (Sakano et al., arXiv:1205.3005)."}, "notes": ["The bands, and so the gap, were made self-consistent with spin–orbit coupling, with no atom moved.", "The crystal has an inversion, which with time reversal keeps every level twofold, so no band's spins are split.", "Coordinates of k are in the reciprocal axes of the conventional cell.", "The remaining notes are on the crystal's structure and ground state.", "The gap of a halide in r²SCAN+rVV10 is typically 25 to 35% too narrow, by our tests."], "values": {"r²SCAN_gap_without_the_coupling_eV": 1.33, "r²SCAN_gap_with_the_coupling_eV": 1.26, "valence_top_at": "Γ", "conduction_bottom_at": "near k = (0.58, 0, 0)", "valence_spin_splitting_meV": 0, "valence_spin_splitting_coefficient_α_eV_Å": 0, "conduction_spin_splitting_meV": 0, "conduction_spin_splitting_coefficient_α_eV_Å": 0}, "structure": {"cell": {"a": 14.099, "b": 13.248, "c": 11.591}, "sites": [["Ta", "8f", 0, 0.1251, 0.0885], ["Ta", "16g", 0.1046, 0.0581, 0.8923], ["Br", "8d", 0.2558, 0, 0], ["Br", "8e", 0.25, 0.3572, 0.25], ["Br", "8f", 0, 0.1419, 0.7308], ["Br", "16g", 0.1247, 0.0948, 0.2472], ["Br", "16g", 0.1253, 0.2362, 0.9868]], "relaxed_in": "r²SCAN+rVV10", "starting_structure": "a measured one from the Crystallography Open Database"}, "ground_state": {"method": "r²SCAN+rVV10", "program": "dft", "energy_above_hull_meV_per_atom": 0, "magnetic_order": "none"}, "notes_on_the_results": {"notes": ["Without the coupling, neither edge is a threefold level that lies clear of the other bands, so no split-off energy is given."]}, "run_times": {"this_property": ["r²SCAN single point (40 atoms, 8 k-points): 20 s on 4 vCPUs (AMD EPYC).", "r²SCAN single point (40 atoms, 36 k-points): 13 s on 16 vCPUs (AMD EPYC).", "r²SCAN single point with band energies, 2 runs (40 atoms, 8 k-points): 31 s (bands at 34 k-points) and 34 s (bands at 37 k-points) on 16 vCPUs (AMD EPYC).", "r²SCAN+SOC single point with band energies (40 atoms, 8 k-points, with a search for the band edges over many further k-points): 52 s on 16 vCPUs (AMD EPYC).", "Together these used 36 vCPU-minutes."]}}